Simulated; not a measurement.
{"material": "amorphous SiO₂/largely crystalline HfO₂ with an oxide layer of Rb, at 10.9×10¹⁴ cations/cm²", "family": "thinner and thicker dipole layers between amorphous silica and largely crystalline hafnia", "design": {"dopant": "Rb", "codopant": null, "share": 50, "cations": 12}, "added_cations_1e14_per_cm2": {"Rb": 10.88}, "method": "Learned potentials made this structure. NEP89 quenched the two films, and PET-MAD relaxed them, and then, with every mass set to 25 u, melted the middle of the stack at 5000 K, held it at 3200 K for 4.5 ps, cooled it to 1400 K in 9 ps and then to 100 K, and relaxed it. r²SCAN at 500 eV (PAW, Γ point, dipole correction) then relaxed it for up to 12 steps, towards 0.12 eV/Å. Atoms tagged 0 stayed where the potentials put them, and those tagged 2 moved as one body. The undoped stacks' and crystalline oxides' values were calculated beforehand in the DFT code, with the same PAW files. A threshold shift is the vacuum step of a blank, which is the same stack with a layer of HfO₂, less this stack's. The blank's layer has as many cations as this one. What HSE06 adds to the blank is taken from a blank with eight. No cell was tested for whether bonds still join the silica to the hafnia.", "check_against_measurements": "At this dose the method failed its check. With La, Al and Y, mean shifts from the blank were 0.37 V off, where predicting no shift gives 0.29, though the three came out in the measured order. From the stack with no layer, which wasn't the check's zero, they were 0.20 V off. The measured values were interpolated or scaled from other doses, and the other elements and quantities are unchecked at this one. No measured shift was compared for Rb.", "limits": "There is no silicon channel, gate metal or fixed charge, and the layer was put at the interface by hand. The potentials have no explicit long-range electrostatics. PET-MAD's energies favour large dipoles more than r²SCAN's do, so it probably exaggerates differences between layers. The slab's free faces can set its gap. The melt's height is fixed by an assumed volume for each oxide, which the added thickness mostly repeats.", "note": "This is one small glass. Its step scatters from glass to glass by 0.6 to 1.2 V, depending on the layer, so only the mean of many is a prediction. A state's shares are as the DFT code divides it among the atoms, and another division would give other shares.", "zero_of_the_shifts": "The blank only adds HfO₂ to HfO₂, which should shift nothing, yet its vacuum step lies 0.41 ± 0.05 V from that of the stack with no layer, for an unknown cause. So the zero of these shifts is unsure by about that much, and those from the blank were mostly more negative than the measured ones.", "threshold_shift_of_all_cells_V": {"mean": -2.973, "standard_error": 0.124, "cells": 98, "mean_from_the_stack_with_no_layer": -2.576}, "r2SCAN": {"vacuum_step_hafnia_less_silica_eV": 1.974, "slab_gap_eV": 2.185, "highest_filled_state_shares": {"O": 0.95, "Si": 0.0, "Hf": 0.05, "Rb": 0.0}, "lowest_empty_state_shares": {"O": 0.64, "Si": 0.3, "Hf": 0.0, "Rb": 0.05}, "threshold_shift_V": -4.252, "largest_force_left_eV_per_angstrom": 0.102, "dopants": {"Rb": {"effective_coordination_number": 5.11, "oxygen_bond_angstrom": 2.843, "share_of_its_oxygens_on_Si": 0.61, "share_of_its_oxygens_on_Hf": 0.44}}, "Si_O_Si_bridges": 44, "oxygens_on_one_Si": 8, "O_O_bonds": 0}, "structure_from_the_learned_potentials": {"cell_angstrom": [10.5, 10.5, 31.0], "elements": "O O O Si O O Si O O Si Si Si O O Si Si O Si O Si O Si Si Si O O Si O Si O O O Si Si O O Si O O Si O O Si O O O O O O O O O O Si O Si Si O O Si O O O O O O O O Si O O O O Hf Hf O O O O O O O O Hf Hf O O Hf O O O Hf O O O O Hf Hf O O O O Hf O Hf O O O Hf O Hf Hf O O O O O Hf Hf Hf O O O Hf Hf O O Hf O Hf O O O Hf O Hf O O O O Hf O Hf O Rb Rb Rb O Rb Rb Rb O Rb O Rb Rb O O Rb O Rb Rb", "tags": "011011110011110001000010000011011101011110111101000011001110011110001010212112212221211212111111112222111222212212111221122122111222221121122211111111111111111111", "positions_angstrom": [[9.99, 1.163, 5.444], [5.374, 9.684, 10.556], [2.863, 0.628, 11.77], [6.334, 0.602, 7.234], [10.341, 8.327, 9.368], [9.393, 7.912, 11.608], [9.798, 4.118, 10.547], [0.662, 9.711, 11.413], [8.33, 4.993, 7.936], [7.31, 4.896, 9.2], [0.108, 1.456, 9.276], [4.413, 8.512, 9.985], [9.566, 0.316, 9.836], [0.002, 2.68, 10.351], [10.016, 8.405, 7.824], [2.273, 7.023, 7.054], [2.165, 5.665, 6.156], [7.901, 7.544, 11.041], [5.89, 4.426, 8.52], [10.462, 2.546, 6.233], [2.137, 4.033, 8.225], [7.879, 7.685, 6.01], [4.636, 4.482, 13.619], [8.198, 4.75, 6.32], [9.816, 9.944, 7.324], [5.176, 10.099, 6.682], [4.969, 8.501, 6.904], [7.59, 0.715, 6.215], [10.438, 4.277, 13.565], [7.395, 6.342, 10.044], [8.616, 7.689, 7.448], [4.058, 3.356, 12.455], [2.674, 4.246, 12.291], [9.798, 9.295, 10.553], [2.608, 6.528, 8.579], [8.185, 3.909, 10.146], [9.007, 10.452, 5.999], [3.195, 5.338, 13.425], [9.661, 4.582, 12.08], [6.832, 10.363, 10.212], [3.07, 9.311, 14.983], [3.49, 7.952, 6.459], [5.375, 7.007, 12.414], [7.912, 9.054, 10.307], [6.999, 1.042, 11.201], [5.809, 8.936, 15.574], [8.546, 9.016, 5.247], [0.254, 5.202, 9.699], [6.987, 0.029, 8.599], [0.841, 7.789, 7.103], [8.214, 6.169, 5.477], [1.482, 3.083, 5.872], [4.608, 7.219, 10.978], [4.347, 8.375, 15.111], [6.249, 7.796, 6.166], [5.566, 3.624, 7.121], [1.862, 5.209, 9.331], [6.887, 7.622, 12.287], [1.579, 0.753, 9.413], [2.477, 4.132, 6.64], [10.492, 2.224, 7.816], [0.146, 5.67, 14.285], [4.578, 7.788, 13.542], [2.883, 9.042, 10.062], [5.682, 5.448, 12.778], [5.664, 2.043, 7.434], [4.088, 3.887, 6.493], [4.992, 8.235, 8.493], [2.047, 10.325, 10.715], [6.736, 4.058, 6.073], [2.585, 4.85, 10.764], [9.41, 3.754, 5.89], [3.55, 0.47, 23.739], [8.957, 0.693, 21.574], [2.137, 5.727, 24.224], [9.942, 8.916, 17.315], [2.724, 0.998, 19.929], [8.758, 2.228, 25.704], [8.76, 9.224, 25.705], [2.348, 6.95, 19.843], [1.022, 0.478, 23.939], [6.273, 3.979, 23.939], [0.7, 9.228, 25.751], [6.219, 5.466, 20.279], [10.054, 0.477, 25.331], [2.179, 5.68, 22.118], [2.303, 9.222, 22.118], [2.138, 9.227, 24.224], [2.266, 4.049, 20.047], [8.759, 5.729, 25.706], [10.442, 6.083, 18.328], [8.887, 3.896, 21.478], [7.724, 2.241, 22.066], [7.505, 5.677, 22.075], [4.702, 5.986, 21.611], [4.195, 7.167, 16.224], [3.255, 7.443, 21.542], [6.425, 9.519, 20.411], [8.801, 7.472, 23.747], [3.508, 9.225, 25.697], [8.802, 0.473, 23.748], [0.7, 2.228, 25.752], [9.184, 7.618, 18.467], [4.553, 8.838, 20.958], [0.851, 5.61, 20.106], [6.274, 0.48, 23.939], [3.549, 3.974, 23.741], [1.021, 3.977, 23.936], [4.802, 7.477, 25.326], [5.921, 9.329, 18.484], [7.39, 9.228, 24.232], [2.136, 2.228, 24.224], [7.849, 9.249, 22.064], [5.948, 2.228, 25.752], [5.051, 3.813, 20.354], [7.454, 7.49, 20.044], [10.249, 2.323, 22.065], [4.801, 0.476, 25.324], [10.054, 3.977, 25.33], [1.118, 2.22, 20.582], [2.602, 2.266, 22.112], [1.023, 7.476, 23.938], [6.275, 7.479, 23.941], [3.582, 4.178, 21.587], [4.802, 3.977, 25.325], [5.948, 5.727, 25.753], [7.738, 4.265, 19.845], [5.882, 7.709, 17.397], [7.727, 7.075, 17.121], [7.388, 2.228, 24.231], [3.507, 2.225, 25.695], [3.508, 5.728, 25.696], [0.701, 5.726, 25.751], [10.054, 7.476, 25.33], [10.482, 0.62, 20.21], [8.753, 7.325, 21.641], [3.551, 7.473, 23.74], [5.443, 0.658, 21.104], [10.086, 7.9, 20.306], [8.799, 3.976, 23.748], [7.389, 5.728, 24.233], [5.948, 9.23, 25.752], [3.598, 0.292, 21.546], [10.317, 3.674, 19.895], [7.457, 2.996, 12.91], [1.303, 0.944, 14.024], [8.758, 4.446, 16.83], [5.148, 3.83, 14.927], [8.491, 8.08, 14.73], [4.995, 0.503, 13.363], [5.639, 1.861, 18.723], [7.845, 0.35, 19.937], [9.264, 0.938, 17.809], [1.345, 3.589, 12.861], [4.226, 2.18, 9.961], [1.663, 7.496, 12.688], [5.447, 6.177, 18.594], [10.012, 5.657, 21.621], [1.8, 9.356, 18.743], [9.742, 3.098, 14.372], [1.398, 7.166, 16.151], [3.615, 4.67, 17.455]]}, "structure_after_r2SCAN": {"cell_angstrom": [10.5, 10.5, 31.0], "elements": "O O O Si O O Si O O Si Si Si O O Si Si O Si O Si O Si Si Si O O Si O Si O O O Si Si O O Si O O Si O O Si O O O O O O O O O O Si O Si Si O O Si O O O O O O O O Si O O O O Hf Hf O O O O O O O O Hf Hf O O Hf O O O Hf O O O O Hf Hf O O O O Hf O Hf O O O Hf O Hf Hf O O O O O Hf Hf Hf O O O Hf Hf O O Hf O Hf O O O Hf O Hf O O O O Hf O Hf O Rb Rb Rb O Rb Rb Rb O Rb O Rb Rb O O Rb O Rb Rb", "tags": "011011110011110001000010000011011101011110111101000011001110011110001010212112212221211212111111112222111222212212111221122122111222221121122211111111111111111111", "positions_angstrom": [[9.99, 1.163, 5.444], [5.391, 9.684, 10.553], [2.887, 0.646, 11.761], [6.334, 0.602, 7.234], [10.358, 8.335, 9.355], [9.414, 7.915, 11.584], [9.788, 4.123, 10.553], [0.682, 9.72, 11.402], [8.33, 4.993, 7.936], [7.31, 4.896, 9.2], [0.118, 1.462, 9.286], [4.427, 8.515, 9.988], [9.581, 0.314, 9.833], [-0.005, 2.688, 10.346], [10.016, 8.405, 7.824], [2.273, 7.023, 7.054], [2.165, 5.665, 6.156], [7.919, 7.548, 11.032], [5.89, 4.426, 8.52], [10.462, 2.546, 6.233], [2.137, 4.033, 8.225], [7.879, 7.685, 6.01], [4.648, 4.477, 13.58], [8.198, 4.75, 6.32], [9.816, 9.944, 7.324], [5.176, 10.099, 6.682], [4.969, 8.501, 6.904], [7.59, 0.715, 6.215], [10.46, 4.335, 13.557], [7.422, 6.354, 10.013], [8.616, 7.689, 7.448], [4.043, 3.378, 12.408], [2.667, 4.278, 12.285], [9.824, 9.29, 10.554], [2.608, 6.528, 8.579], [8.179, 3.901, 10.131], [9.007, 10.452, 5.999], [3.209, 5.338, 13.432], [9.631, 4.586, 12.074], [6.84, 10.373, 10.218], [3.08, 9.395, 14.818], [3.49, 7.952, 6.459], [5.384, 7.001, 12.356], [7.929, 9.074, 10.317], [6.998, 1.085, 11.168], [5.829, 9.088, 15.313], [8.546, 9.016, 5.247], [0.242, 5.197, 9.68], [6.987, 0.029, 8.599], [0.841, 7.789, 7.103], [8.214, 6.169, 5.477], [1.482, 3.083, 5.872], [4.648, 7.18, 10.897], [4.371, 8.471, 14.951], [6.249, 7.796, 6.166], [5.566, 3.624, 7.121], [1.853, 5.213, 9.334], [6.897, 7.613, 12.258], [1.589, 0.765, 9.413], [2.477, 4.132, 6.64], [10.492, 2.224, 7.816], [0.217, 5.76, 14.179], [4.531, 7.821, 13.396], [2.902, 9.057, 10.052], [5.681, 5.446, 12.728], [5.664, 2.043, 7.434], [4.088, 3.887, 6.493], [4.992, 8.235, 8.493], [2.068, 10.338, 10.718], [6.736, 4.058, 6.073], [2.587, 4.882, 10.751], [9.41, 3.754, 5.89], [3.565, 0.786, 23.516], [8.955, 1.0, 21.346], [2.152, 6.043, 24.001], [9.968, 9.101, 17.024], [2.735, 1.314, 19.696], [8.773, 2.545, 25.48], [8.775, 9.54, 25.482], [2.369, 7.255, 19.608], [1.037, 0.794, 23.715], [6.288, 4.295, 23.716], [0.715, 9.544, 25.527], [6.237, 5.772, 20.137], [10.069, 0.793, 25.108], [2.176, 5.995, 21.874], [2.327, 9.538, 21.878], [2.153, 9.543, 24.001], [2.286, 4.344, 19.832], [8.774, 6.045, 25.483], [10.446, 6.358, 18.165], [8.912, 4.198, 21.284], [7.734, 2.548, 21.818], [7.527, 5.995, 21.86], [4.706, 6.292, 21.419], [4.268, 7.27, 16.048], [3.278, 7.767, 21.318], [6.441, 9.797, 20.175], [8.816, 7.788, 23.523], [3.523, 9.541, 25.474], [8.817, 0.789, 23.524], [0.714, 2.544, 25.528], [9.203, 7.881, 18.276], [4.56, 9.13, 20.662], [0.902, 5.905, 19.946], [6.289, 0.796, 23.715], [3.564, 4.29, 23.518], [1.036, 4.293, 23.713], [4.816, 7.793, 25.102], [6.021, 9.565, 18.22], [7.405, 9.544, 24.008], [2.151, 2.544, 24.0], [7.844, 9.56, 21.822], [5.962, 2.544, 25.529], [5.06, 4.114, 20.179], [7.481, 7.754, 19.818], [10.268, 2.626, 21.844], [4.816, 0.792, 25.101], [10.069, 4.293, 25.107], [1.128, 2.523, 20.364], [2.623, 2.569, 21.88], [1.038, 7.793, 23.714], [6.29, 7.795, 23.717], [3.588, 4.485, 21.394], [4.816, 4.293, 25.102], [5.963, 6.043, 25.53], [7.724, 4.533, 19.66], [5.941, 7.901, 17.217], [7.765, 7.228, 16.94], [7.403, 2.544, 24.007], [3.522, 2.542, 25.471], [3.523, 6.045, 25.472], [0.716, 6.042, 25.527], [10.069, 7.792, 25.107], [10.471, 0.95, 19.953], [8.776, 7.644, 21.432], [3.566, 7.789, 23.516], [5.464, 0.934, 20.861], [10.086, 8.256, 20.083], [8.814, 4.292, 23.524], [7.404, 6.044, 24.009], [5.963, 9.546, 25.529], [3.613, 0.612, 21.318], [10.328, 3.993, 19.682], [7.502, 2.98, 13.018], [1.318, 0.983, 14.085], [8.792, 4.554, 17.071], [5.201, 3.768, 14.838], [8.644, 8.124, 14.62], [4.99, 0.675, 13.48], [5.947, 2.271, 18.633], [7.865, 0.626, 19.691], [9.266, 1.104, 17.55], [1.332, 3.618, 12.816], [4.291, 2.173, 10.016], [1.727, 7.597, 12.796], [5.46, 6.434, 18.431], [10.018, 5.982, 21.409], [1.752, 9.659, 18.607], [9.787, 3.174, 14.402], [1.514, 7.229, 16.175], [3.713, 4.762, 17.449]]}, "run_times": ["melt and quench of 2 cells with the learned potential PET-MAD, 64 runs (162 atoms): 3,650 to 7,437 s each on 4 vCPUs (AMD EPYC).", "r²SCAN relaxation, 106 runs (162 atoms): 187 to 972 s each on 16 vCPUs (AMD EPYC, Intel Xeon).", "HSE06 single point, 4 runs (162 atoms): 448 to 1,031 s each on 16 vCPUs (AMD EPYC, Intel Xeon).", "r²SCAN relaxation (162 atoms): 435 s on 16 vCPUs (AMD EPYC)."]}